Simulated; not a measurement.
{"formula": "Sc2Se3", "space_group": "R-3m", "property": "band gap under pressure", "method": {"name": "r²SCAN+rVV10, from cells of slightly less and more volume with the shape and atoms relaxed, at 0 K", "program": "dft", "known_error": "In our tests of r²SCAN on nine mostly stiff crystals without moments, the gap's dE/d ln V was on average 1.0 eV from the measured one and its dE/dP 7 meV per GPa, though a soft crystal's error per GPa can be many times that."}, "notes": ["Its molecules, chains or layers are only weakly bound to one another, so the modulus, and any slope per GPa, is rough.", "The remaining notes are on the crystal's structure and ground state.", "The gap in r²SCAN+rVV10 is typically 20 to 30% too narrow, by our tests."], "caution": "Some of these results are doubtful; see the notes after them.", "values": {"gap_slope_with_pressure_meV_per_GPa": null, "gap_slope_with_log_volume_eV": null, "least_direct_gap_slope_with_log_volume_eV": 2.21, "hydrostatic_bulk_modulus_GPa": 26.4}, "structure": {"cell": {"a": 3.857, "c": 29.752}, "sites": [["Sc", "6c", 0, 0, 0.2737], ["Se", "3a", 0, 0, 0], ["Se", "6c", 0, 0, 0.4379]], "relaxed_in": "r²SCAN+rVV10", "starting_structure": "a calculated one from the Open Quantum Materials Database"}, "ground_state": {"method": "r²SCAN+rVV10", "program": "dft", "energy_above_hull_meV_per_atom": 84, "band_gap_eV": 1.55, "magnetic_order": "none"}, "notes_on_the_results": {"notes": ["With 2% less and more volume (steps of 0.02 in ln V), and the shape and atoms relaxed, the pressure changes by +0.60 and −0.46 GPa, which is a bulk modulus of 26.4 GPa. Each 1% of volume changes a by 0.17% and c by 0.66%.", "The r²SCAN+rVV10 gap changes by −85 meV when squeezed and by +75 meV when stretched. Those make no single slope. The squeezed side alone gives a dE/d ln V of 4.23 eV and the stretched side 3.73, and neither counts as a result.", "The least direct gap changes by −49 meV when squeezed and by +39 meV when stretched, so its dE/d ln V is 2.21 eV and its dE/dP is −83.7 meV per GPa.", "In this method a strain lowers the structure's energy, so it is mechanically unstable, and these results are for it with its symmetry kept.", "The remaining notes are on the crystal's structure and ground state.", "The crystal lies 84 meV per atom above another structure of this formula, one from the Materials Project in space group Fddd."]}, "run_times": {"this_property": ["r²SCAN+rVV10 relaxation in a fixed cell, 7 runs (5 atoms, 432 k-points): from 5 s (1 step) to 13 s (4 steps) on 16 vCPUs (Intel Xeon), summing to 57 s.", "r²SCAN+rVV10 single point with band energies, 3 runs (5 atoms, 100 k-points, bands at 42 k-points): 6 s each on 4 vCPUs (Intel Xeon), summing to 18 s.", "Together these used 16 vCPU-minutes."]}}